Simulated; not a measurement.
{"formula": "SiC", "crystal": "3C-SiC", "space_group": "F-43m", "property": "how much a point defect lowers the lattice thermal conductivity", "of": {"defect": "Ti between the atoms", "charge": 4, "unpaired_electrons": 0, "masses_amu": {"Ti": 47.9}, "1e20_per_cm3_as_percent_of_the_atoms": 0.1}, "series": ["Defects between the atoms in 3C-SiC, at a charge of +4, as scatterers of heat", "Ti between the atoms in 3C-SiC, at each charge, as a scatterer of heat", "Ti between the atoms in different crystals, at a charge of +4, as a scatterer of heat"], "method": {"programs": "VASP 6.6.1 for the forces, phono3py 4.13 for three-phonon scattering and the Boltzmann equation, FourPhonon 1.3 for four-phonon scattering, and our own scripts for the sum over the three lowest branches, isotope scattering (by Tamura's formula), relaxations, force constants and T-matrix", "steps": ["The defect's spin and starting structure were taken from a separate search of ours in VASP, among several structures. By that search's energies in r²SCAN, set against HSE06's band edges, this is its stable charge for Fermi levels from 0 to 0.9 eV above the valence-band top, in a gap of 2.23 eV.", "It was relaxed in r²SCAN in supercells of 64 and 216 sites, and from r²SCAN's structure in HSE06 and in PBEsol in 64, each at that method's own lattice constants, in a uniform background charge. Since one k-point can distort a defect in the small supercell, r²SCAN relaxed it there with 4 symmetric ones, and the force that one alone then leaves was taken out of the other two methods' relaxations. Its distances and stretching constants are given for the large supercell in r²SCAN, and for the small one in the other two.", "In each of those, force constants were calculated for the guest and its first neighbours, and for any far-moved or spin-bearing atoms and their neighbours, by moves of ±0.02 Å, with symmetry used for equivalent atoms. HSE06 and PBEsol take the change from the small supercell to the large one from r²SCAN. Further out, to about 8 Å, the change in the force constants comes from the defect's strain and the pure crystal's third-order constants.", "Each phonon's rate of scattering is the T-matrix's, which holds to all orders for one defect in an endless crystal (after Mingo and others, 2010). It's averaged over the defect's orientations, multiplied by the concentration, and added to the phonon's other rates. A rate that is given for a frequency is a weighted mean over the phonons within about 12% of it, each scaled to it as the fourth power (or within about 20% and as the square, for the pure crystal's). So near a sharp resonance it can be far from the rate at that very frequency. Mass and bonds interfere, so their separate parts don't add up to the whole. A resonance here is a frequency at which one scattering channel's phase shift rises through an odd multiple of π/2, where that channel scatters as strongly as it can. It may be sharp or very broad, and is counted only if the shift goes on by at least 0.1π before it falls back. The shifts are found with the crystal's spectrum smoothed over about 0.2% of its highest frequency, so a resonance that needs a sharper feature of that spectrum, such as a flat band's edge, isn't counted. In 200 tests on coarser grids of frequencies and wavevectors, 96% gave the same result within 3%. In the others the lowest resonance moved by up to 60%, or was found on only one grid.", "The pure crystal was relaxed in each method, at 0 K and with no thermal expansion. HSE06's was relaxed in r²SCAN with the hybrid's change in the forces and stress added, as found in a supercell of 64 atoms.", "Its harmonic force constants come from moving each atom by ±0.02 Å, in r²SCAN in a supercell of 216 atoms. HSE06's and PBEsol's are those, plus the method's own difference from r²SCAN in 64 atoms. Each supercell has one k-point, away from Γ, and a cutoff of 420 eV. The dipoles' long-range part has VASP's Born charges in PBEsol, and the electronic permittivity in r²SCAN from our DFT code. It's multiplied by 1.02 in HSE06 and 0.92 in PBEsol, as fitted to their distant force constants.", "Its third- and fourth-order constants were fitted to the forces in small, randomly shaken supercells, in r²SCAN and in PBEsol. HSE06 has no fit of its own. It takes r²SCAN's, with the third order multiplied by 1.02, the ratio of the two methods' cubic forces in one shaken supercell.", "The conductivity is the lattice's alone, with three-phonon, four-phonon and natural isotope scattering, and is a mean over directions unless one is named. Relaxation times were summed over a mesh of 29,791 wavevectors, except in the three lowest branches, which our own script summed over 6,000 distinct ones that crowd towards Γ. There the three- and four-phonon rates are interpolated, with the three-phonon ones near Γ calculated on meshes two and four times as fine. For longer waves than were calculated, both are taken to fall as the square of the frequency. What the full solution of the Boltzmann equation adds to the relaxation times' result was taken from a mesh of 9,261 wavevectors, and the tunnelling between branches was added."], "known_error": "This method missed our pass mark against measurements at 300 K. For 11 impurities that give few free carriers, r²SCAN's added thermal resistivity is typically off by a factor of 1.6, either way, where the mark was 1.5. The worst three are off by 2.5 to 3, and the conductivity itself typically by 22%. Of 21 pairs of their samples that differ clearly, 15 are in the right order. A twelfth impurity gave no result. No interstitial is in that check. It's much worse for dopants that give free carriers. For five in Si, 3C-SiC and GaN, the measured added resistivity is typically four times r²SCAN's, and can be far more, probably because the carriers' own scattering is left out. So these values aren't those of a crystal with that many free carriers. The change in the force constants is cut off beyond the nearest atoms, in every method alike. Against r²SCAN's own forces for a frozen sound wave, on ten dopants, that put the bonds' part of the scattering off by about 10% in the middle of the acoustic band, and by a typical factor of 1.5 (2.7 at worst) at the lowest frequencies tested, either way. Against published calculations of 12 defects, r²SCAN's added resistivity is within 40% for nine. For three shallow dopants it's about two to four times smaller than theirs, which we haven't explained."}, "results": {"r²SCAN": {"mean_conductivity_at_300_K_without_free_carriers_W_per_m_K": {"pure": 477, "1e17 per cm³": 475, "1e18 per cm³": 462, "1e19 per cm³": 378, "1e20 per cm³": 202, "1e21 per cm³": 73.7}, "defects_per_cm3_that_lower_it_by": {"a tenth": 3.7e+18, "half": 6.2e+19}, "with_1e20_defects_per_cm3": {"fall_at_300_K_percent": 58, "added_thermal_resistivity_at_300_K_m_K_per_kW": 2.9, "conductivity_at_300_K_with_part_of_the_scattering_W_per_m_K": {"the change of the bonds alone, as if the guest had no mass": 243}, "other_conductivities_W_per_m_K": {"at 200 K": {"pure": 921, "with_defects": 308}, "at 400 K": {"pure": 317, "with_defects": 155}, "at 600 K": {"pure": 190, "with_defects": 109}, "with boundaries that limit free paths to 20 nm, at 300 K": {"pure": 37.9, "with_defects": 24.9}, "with boundaries that limit free paths to 100 nm, at 300 K": {"pure": 115, "with_defects": 50.4}, "with boundaries that limit free paths to 1000 nm, at 300 K": {"pure": 282, "with_defects": 95.1}}, "below_which_half_of_the_heat_is_carried_by_relaxation_times_at_300_K": {"frequency_THz": {"pure": 5.7}, "free_path_nm": {"pure": 470}}, "mean_scattering_rates_of_phonons_at_300_K_per_ns": {"2 THz": {"by_the_defects": 0.35, "by_their_bonds_alone": 0.14, "in_the_pure_crystal": 1.9}, "3 THz": {"by_the_defects": 2.1, "by_their_bonds_alone": 0.82, "in_the_pure_crystal": 9.2}, "4 THz": {"by_the_defects": 8.1, "by_their_bonds_alone": 3.1, "in_the_pure_crystal": 8.1}, "6 THz": {"by_the_defects": 68, "by_their_bonds_alone": 23, "in_the_pure_crystal": 25}, "8 THz": {"by_the_defects": 260, "by_their_bonds_alone": 180, "in_the_pure_crystal": 28}, "12 THz": {"by_the_defects": 210, "by_their_bonds_alone": 220, "in_the_pure_crystal": 100}}}, "lowest_resonance": {"frequency_THz": 7.7}, "the_guest's_neighbours": [{"to": "4 C", "distance_Å": 1.93, "stretching_constant_eV_per_Å2": 17.8}, {"to": "6 Si", "distance_Å": 2.43, "stretching_constant_eV_per_Å2": 11.0}], "principal_stiffnesses_against_moving_that_atom_alone_eV_per_Å2": {"Ti": [43.9, 43.9, 43.9]}}, "HSE06": {"mean_conductivity_at_300_K_without_free_carriers_W_per_m_K": {"pure": 517, "1e17 per cm³": 515, "1e18 per cm³": 500, "1e19 per cm³": 407, "1e20 per cm³": 213, "1e21 per cm³": 78.1}, "defects_per_cm3_that_lower_it_by": {"a tenth": 3.6e+18, "half": 5.8e+19}, "with_1e20_defects_per_cm3": {"fall_at_300_K_percent": 59, "added_thermal_resistivity_at_300_K_m_K_per_kW": 2.8, "conductivity_at_300_K_with_part_of_the_scattering_W_per_m_K": {"the change of the bonds alone, as if the guest had no mass": 260}, "other_conductivities_W_per_m_K": {"at 200 K": {"pure": 986, "with_defects": 324}, "at 400 K": {"pure": 344, "with_defects": 164}, "at 600 K": {"pure": 207, "with_defects": 116}, "with boundaries that limit free paths to 20 nm, at 300 K": {"pure": 39.1, "with_defects": 25.8}, "with boundaries that limit free paths to 100 nm, at 300 K": {"pure": 121, "with_defects": 52.8}, "with boundaries that limit free paths to 1000 nm, at 300 K": {"pure": 305, "with_defects": 101}}, "below_which_half_of_the_heat_is_carried_by_relaxation_times_at_300_K": {"frequency_THz": {"pure": 5.8}, "free_path_nm": {"pure": 510}}, "mean_scattering_rates_of_phonons_at_300_K_per_ns": {"2 THz": {"by_the_defects": 0.33, "by_their_bonds_alone": 0.12, "in_the_pure_crystal": 1.9}, "3 THz": {"by_the_defects": 2.0, "by_their_bonds_alone": 0.69, "in_the_pure_crystal": 8.5}, "4 THz": {"by_the_defects": 7.7, "by_their_bonds_alone": 2.7, "in_the_pure_crystal": 7.4}, "6 THz": {"by_the_defects": 62, "by_their_bonds_alone": 21, "in_the_pure_crystal": 22}, "8 THz": {"by_the_defects": 260, "by_their_bonds_alone": 170, "in_the_pure_crystal": 28}, "12 THz": {"by_the_defects": 220, "by_their_bonds_alone": 220, "in_the_pure_crystal": 91}}}, "lowest_resonance": {"frequency_THz": 7.8}, "the_guest's_neighbours": [{"to": "4 C", "distance_Å": 1.91, "stretching_constant_eV_per_Å2": 18.3}, {"to": "6 Si", "distance_Å": 2.41, "stretching_constant_eV_per_Å2": 11.9}], "principal_stiffnesses_against_moving_that_atom_alone_eV_per_Å2": {"Ti": [45.4, 45.4, 45.4]}}, "PBEsol": {"mean_conductivity_at_300_K_without_free_carriers_W_per_m_K": {"pure": 463, "1e17 per cm³": 461, "1e18 per cm³": 449, "1e19 per cm³": 368, "1e20 per cm³": 192, "1e21 per cm³": 70.5}, "defects_per_cm3_that_lower_it_by": {"a tenth": 3.9e+18, "half": 5.9e+19}, "with_1e20_defects_per_cm3": {"fall_at_300_K_percent": 59, "added_thermal_resistivity_at_300_K_m_K_per_kW": 3.1, "conductivity_at_300_K_with_part_of_the_scattering_W_per_m_K": {"the change of the bonds alone, as if the guest had no mass": 237}, "other_conductivities_W_per_m_K": {"at 200 K": {"pure": 892, "with_defects": 294}, "at 400 K": {"pure": 306, "with_defects": 146}, "at 600 K": {"pure": 182, "with_defects": 104}, "with boundaries that limit free paths to 20 nm, at 300 K": {"pure": 37.5, "with_defects": 24.7}, "with boundaries that limit free paths to 100 nm, at 300 K": {"pure": 113, "with_defects": 50.1}, "with boundaries that limit free paths to 1000 nm, at 300 K": {"pure": 279, "with_defects": 94.7}}, "below_which_half_of_the_heat_is_carried_by_relaxation_times_at_300_K": {"frequency_THz": {"pure": 5.5}, "free_path_nm": {"pure": 510}}, "mean_scattering_rates_of_phonons_at_300_K_per_ns": {"2 THz": {"by_the_defects": 0.39, "by_their_bonds_alone": 0.14, "in_the_pure_crystal": 2.6}, "3 THz": {"by_the_defects": 2.4, "by_their_bonds_alone": 0.84, "in_the_pure_crystal": 8.7}, "4 THz": {"by_the_defects": 9.5, "by_their_bonds_alone": 3.2, "in_the_pure_crystal": 7.2}, "6 THz": {"by_the_defects": 81, "by_their_bonds_alone": 26, "in_the_pure_crystal": 25}, "8 THz": {"by_the_defects": 240, "by_their_bonds_alone": 180, "in_the_pure_crystal": 32}, "12 THz": {"by_the_defects": 220, "by_their_bonds_alone": 240, "in_the_pure_crystal": 100}}}, "lowest_resonance": {"frequency_THz": 7.5}, "the_guest's_neighbours": [{"to": "4 C", "distance_Å": 1.92, "stretching_constant_eV_per_Å2": 17.4}, {"to": "6 Si", "distance_Å": 2.41, "stretching_constant_eV_per_Å2": 11.0}], "principal_stiffnesses_against_moving_that_atom_alone_eV_per_Å2": {"Ti": [42.5, 42.5, 42.5]}}}, "agreement": "At 300 K, 1e20 of these defects per cm³ lower the mean conductivity by 58% in r²SCAN, 59% in HSE06 and 59% in PBEsol. So the methods agree closely on the added resistivity, whose largest value is 1.11 times the smallest. The lowest resonance is at 7.7 THz in r²SCAN, 7.8 THz in HSE06 and 7.5 THz in PBEsol.", "structure": {"host": {"cell_in_Å": {"r²SCAN": {"a": 4.354}, "HSE06": {"a": 4.344}, "PBEsol": {"a": 4.358}}, "sites_in_r²SCAN": [["Si", "4a", 0.0, 0.0, 0.0], ["C", "4c", 0.25, 0.25, 0.25]], "starting_structure": "a measured one from the Crystallography Open Database"}, "the_guest's_place_in_r²SCAN_as_fractions_of_the_cell": [0.5, 0.0, 0.0], "nearby_atoms_in_r²SCAN_in_Å_from_the_guest_with_x_along_a_and_y_in_the_plane_of_a_and_b": [["Ti", 0.0, 0.0, 0.0], ["C", -1.11, 1.11, 1.11], ["C", 1.11, -1.11, 1.11], ["C", -1.11, -1.11, -1.11], ["C", 1.11, 1.11, -1.11], ["Si", -2.43, 0.0, 0.0], ["Si", 0.0, 2.43, 0.0], ["Si", 0.0, 0.0, 2.43], ["Si", 0.0, -2.43, 0.0], ["Si", 2.43, 0.0, 0.0], ["Si", 0.0, 0.0, -2.43]]}, "notes": {"on all the methods": ["These values are for this defect alone, spread at random, with no clusters or precipitates. The higher concentrations may be far more than the crystal can dissolve.", "A charged defect comes with free carriers or with other defects that balance its charge, and their own scattering is left out, as is any heat that carriers conduct. For a shallow dopant, the free carriers can scatter more than the dopant does.", "The charge's pull on the ions is included only within the supercell. In 16 tests in r²SCAN, carrying it on to 11 Å by Coulomb's law typically raised the added resistivity by about 10% (from −4 to +21%), so it's probably a little low here, unless other charges screen that pull. The rates at the lowest frequencies typically rose by half, and at most nearly threefold, while some others fell. In 56 more tests it moved the lowest resonance by over 10% in about a tenth, and at most by a factor of two.", "Spin–orbit coupling is left out.", "In r²SCAN, the added resistivity at 1e20 per cm³ changes by 5.3% without the finest mesh of wavevectors, by relaxation times.", "In the small supercell, one k-point leaves a force of up to 0.18 eV/Å in r²SCAN on the structure that was relaxed with several. So the defect feels its periodic images strongly there, and the other methods' differences from r²SCAN are less sure.", "The pure crystal's own force constants and scattering rates were calculated once beforehand, in 93 core-hours, which the runs below leave out.", "VASP prints its BRMIX warning once in a charged cell's first, rough run, since that starts from neutral atoms' density. That one is harmless."]}, "run_times": ["r²SCAN relaxation in VASP, 2 runs (65 to 217 atoms): 245 to 1,002 s each on 32 vCPUs (AMD EPYC, Intel Xeon).", "r²SCAN relaxation in VASP (65 atoms): 57 s on 16 vCPUs (Intel Xeon).", "r²SCAN force constants in VASP (65 atoms): 514 s on 16 vCPUs (AMD EPYC).", "the change in the force constants, and the supercell's stability, 4 runs: 2 s each on 4 vCPUs (AMD EPYC).", "r²SCAN force constants in VASP, 3 runs (217 atoms): 941 to 1,305 s each on 32 vCPUs (AMD EPYC, Intel Xeon).", "the T-matrix, and the Boltzmann equation in phono3py, 3 runs: 325 to 454 s each on 16 vCPUs (AMD EPYC, Intel Xeon).", "the scattering's phase shifts, for any resonances, 3 runs: 81 to 86 s each on 16 vCPUs (AMD EPYC).", "HSE06 relaxation in VASP (65 atoms): 232 s on 16 vCPUs (AMD EPYC).", "HSE06 force constants in VASP (65 atoms): 851 s on 16 vCPUs (AMD EPYC).", "PBEsol relaxation in VASP (65 atoms): 33 s on 16 vCPUs (AMD EPYC).", "PBEsol force constants in VASP (65 atoms): 148 s on 16 vCPUs (AMD EPYC)."]}